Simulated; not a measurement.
{"formula": "Zr", "space_group": "P6_3/mmc", "property": "plasma frequency and Fermi velocity", "method": {"name": "r²SCAN", "program": "The DFT code and BoltzTraP2 26.3.1", "known_error": "In our tests on 28 metals, its plasma frequencies missed the measured ones by 13% in the median and were mostly too high, most of all in the magnets Fe and FeSn, at 1.7 and 2.6 times the measured."}, "notes": ["BoltzTraP2 interpolated the bands from 5004 irreducible k-points. The sums over the Fermi surface are at 300 K, without spin–orbit coupling. The plasma frequency is Drude's, unscreened. All electrons are taken to have one mean free path λ, which isn't calculated. Correlations that make electrons heavier are left out."], "caution": "The crystal's structure or ground state is in some doubt; see the notes after the results.", "structure": {"cell": {"a": 3.229, "c": 15.593}, "sites": [["Zr", "2b", 0, 0, 0.25], ["Zr", "4f", "1/3", "2/3", 0.0826]], "relaxed_in": "r²SCAN", "starting_structure": "a calculated one from the Alexandria database"}, "values": {"plasma_frequency_eV": 4.75, "rms_fermi_velocity_1e5_m_per_s": 3.89, "resistivity_times_mean_free_path_1e-16_ohm_m2": 8.92, "lowest_plasma_frequency_eV": 4.02, "highest_plasma_frequency_eV": 5.08, "resistivity_times_mean_free_path_along_best_axis_1e-16_ohm_m2": 7.71, "resistivity_times_mean_free_path_along_worst_axis_1e-16_ohm_m2": 13.0}, "ground_state": {"method": "r²SCAN", "program": "dft", "energy_above_hull_meV_per_atom": 66, "magnetic_order": "none"}, "notes_on_the_results": {"notes": ["The plasma frequency is 5.08 eV in the ab plane and 4.02 along c, with a root mean square of 4.75. On their own k-mesh, these sums have 1.34 states per eV and atom at the Fermi level.", "The resistivity times λ is 7.71 × 10⁻¹⁶ Ω m² in the ab plane and 13.0 along c, with a harmonic mean of 8.92.", "The remaining notes are on the crystal's structure and ground state.", "The crystal's relaxation began in space group Cmcm with 6 atoms in the primitive cell, and ended within 0.03 Å of the higher symmetry of space group P6_3/mmc.", "Started from a learned potential's guess instead, DFT relaxes the crystal into another form, with space group P6_3/mmc and 23.49 Å³ per atom, which is 53 meV per atom lower.", "Another structure of this formula, a measured one (COD 9008523) in space group P6_3/mmc too but with its atoms arranged differently, lies 53 meV per atom below the crystal."]}, "run_times": {"this_property": ["r²SCAN single point with band energies (6 atoms, 320 k-points, bands at 114 k-points): 24 s on 4 vCPUs (Intel Xeon).", "r²SCAN single point with band energies, 10 runs (6 atoms, 320 k-points): from 7 s (bands at 320 k-points) to 28 s (bands at 1,668 k-points) on 16 vCPUs, summing to 2.2 min.", "BoltzTraP2, band interpolation and Boltzmann transport, 4 runs (6 atoms, 12 bands): from 5 s (114 irreducible k-points) to 18 s (1,796 irreducible k-points) on 4 vCPUs (Intel Xeon), summing to 35 s.", "BoltzTraP2, band interpolation and Boltzmann transport (6 atoms, 12 bands, 5,004 irreducible k-points): 1.7 min on 32 vCPUs (AMD EPYC).", "Together these used 94 vCPU-minutes."]}}